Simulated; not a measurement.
{"formula": "V11CrB8", "space_group": "P2/m", "property": "optical response and colour of a metal", "method": {"name": "r²SCAN", "program": "dft", "known_error": "In our tests on 21 metals, its reflectance near 633 nm missed the measured one by 4 percentage points in the median, but by 19 to 28 in copper, TiN and AuAl₂, and in an earlier test by 38 in VN."}, "notes": ["The spectrum is that of independent particles, without local fields or spin–orbit coupling. The free electrons' damping isn't calculated, but taken as 0.1 eV. The transitions between bands are smeared by 0.1 eV, and their lifetimes, which would smooth peaks and dips, are left out.", "A reflectance is a flat surface's at normal incidence, and the colour is that of its mirror reflection in daylight. They and ε are means over polarisations. The film is free-standing and has that mean ε, and the sunlight is AM1.5G. The sphere is far smaller than the wavelength, and a value for a range is a mean over photon energy.", "The lowest plasmon is taken as the first energy at which ε₁ rises through zero with an ε₂ under 2, or under 5 if that zero is sharp. The strongest peak of energy loss can lie far higher. Over 8 eV ε₁ often grazes zero, so the plasmon can be many eV wide, and another zero could have counted. Its energy hasn't been tested against measurement.", "The remaining notes are on the crystal's structure and ground state.", "r²SCAN puts the magnetic metals Cr, Fe and Co too low in energy beside many of their compounds, so one that has been made can seem unstable, most of all where that element is among its competing phases."], "structure": {"cell": {"a": 5.681, "b": 2.999, "c": 11.361, "beta": 89.99}, "sites": [["V", "1a", 0, 0, 0], ["V", "2m", 0.5, 0, 0.2506], ["V", "2n", 0.1765, 0.5, 0.3413], ["V", "2n", 0.1788, 0.5, 0.8382], ["V", "2n", 0.3196, 0.5, 0.588], ["V", "2n", 0.3213, 0.5, 0.0895], ["Cr", "1c", 0, 0, 0.5], ["B", "2m", 0.1111, 0, 0.1954], ["B", "2m", 0.1109, 0, 0.6928], ["B", "2m", 0.3878, 0, 0.4446], ["B", "2m", 0.389, 0, 0.9443]], "relaxed_in": "r²SCAN", "starting_structure": "a guess, made by putting other elements into another crystal's structure, and relaxing or resizing it with learned potentials"}, "values": {"unscreened_plasma_energy_of_free_electrons_eV": 3.51, "least_unscreened_plasma_energy_over_polarisations_eV": 2.95, "polarisation_of_plasmon_and_onset": "in the direction in which the crystal conducts best", "lowest_plasmon_eV": 12.7, "interband_onset_eV": null, "reflectance_percent": {"450 nm": 52, "550 nm": 52, "633 nm": 55, "650 nm": 55}, "permittivity_at_633_nm": {"ε1": 2.9, "ε2": 24}, "interband_ε2": {"0.5 eV": 62, "0.75 eV": 57, "1 eV": 47, "1.25 eV": 34, "1.5 eV": 28, "2 eV": 24, "3 eV": 21, "5 eV": 12}, "colour_CIELAB": {"L*": 78, "a*": 2, "b*": 0, "C*": 2}, "sunlight_absorbed_by_an_opaque_piece_percent": 42, "daylight_through_a_10_nm_film_percent": 20, "width_of_hyperbolic_range_eV": 0.0, "absorption_of_a_small_sphere_in_water_um2_per_um3": {"400 to 700 nm": 11, "700 to 1350 nm": 4.3}, "mean_interband_ε2_from_800_to_2500_nm": 45}, "ground_state": {"method": "r²SCAN", "program": "dft", "energy_above_hull_meV_per_atom": 3, "magnetic_order": "none"}, "notes_on_the_results": {"notes": ["The free electrons' plasma energy is 3.51 eV (4.1 along b, 3.4 along a and 2.9 along c). The plasmon is given for light polarised in the direction in which the crystal conducts best. That polarisation's ε₁ first rises through zero at 1.10 eV, but with an ε₂ of 27 that is too damped to count as a plasmon. The lowest zero that is sharp, or has little loss, is the plasmon at 12.70 eV.", "For light polarised in the direction in which the crystal conducts best, the ε₂ of the transitions between bands is already over 1 at 0.3 eV, the lowest energy that is looked at, so no onset is given. A clear window, in which it stays under 1 just above the plasmon, is looked for only where the plasmon lies under 5 eV.", "At 633 nm, depending on the polarisation, the reflectance runs from 54 to 57%, a contrast of 3 points.", "The absorption of a small sphere of it in water has no strong, clear peak between 0.5 and 5 eV, but rises to 44 μm² per μm³ by 5 eV. The sphere's plasmon needs ε₁ near −3.5 and a small ε₂.", "From 0.44 eV to 1.01 eV, ε₁ is negative for one polarisation and positive for another, and that is the widest of several such stretches. But to count as hyperbolic it has to be larger in size than ε₂ in both, and no such range is 0.05 eV wide. Within that stretch it comes nearest at 0.64 eV, where ε is −20 + 56i along b and 19 + 66i along a."]}, "run_times": {"this_property": ["r²SCAN single point with independent-particle optics (20 atoms, 324 k-points, 162-point k-mesh for the optics, 219 bands, k·p interpolation between the k-points): 58 s on 16 vCPUs (AMD EPYC)."]}}